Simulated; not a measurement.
{"material": "amorphous Si₇₂Y₂₈ oxynitride with 60% N", "nominal_atomic_percent": {"N": 35.32, "O": 23.54, "Si": 29.62, "Y": 11.52}, "how_its_cells_were_made": "The learned potential PET-MAD-S 1.6 cooled 6 melts of about 101 atoms (starting temperature 3700 to 4100 K) at 81 to 91 K/ps, with its pressure corrected to DFT's, to 45% of their starting temperature, and then to 300 K in a few ps. VASP, in r²SCAN+rVV10 without spin, then relaxed each glass's atoms and volume at 0 K. Springs kept the hot anions from pairing. So fast a quench leaves more disorder than a real glass has, and the composition may really crystallise or unmix.", "cell": "Number 6 of 6. One cell's values scatter about the glass's.", "atoms_in_the_cell": {"N": 35, "O": 22, "Si": 29, "Y": 11}, "structure": {"method": "A learned potential's quench, last relaxed in r²SCAN+rVV10 by our DFT code.", "cubic_cell_side_angstrom": 10.689, "positions_angstrom": {"N": [[2.69, 10.13, 4.76], [4.38, 7.59, 4.3], [8.05, 2.72, 6.52], [1.16, 6.98, 0.63], [0.99, 1.57, 10.49], [6.64, 8.81, 6.46], [3.71, 1.69, 9.36], [6.26, 1.85, 0.01], [0.81, 7.83, 8.6], [7.83, 9.34, 3.92], [3.3, 6.83, 8.84], [10.04, 3.85, 7.37], [5.22, 6.54, 6.99], [9.66, 4.5, 4.73], [9.64, 1.33, 8.36], [2.34, 9.91, 10.05], [10.59, 1.81, 5.65], [9.04, 10.14, 6.48], [10.36, 9.96, 3.04], [5.98, 10.4, 8.78], [7.46, 5.7, 3.57], [6.31, 0.47, 5.86], [1.41, 5.54, 7.06], [9.13, 1.77, 0.37], [10.31, 9.95, 9.87], [1.13, 10.29, 7.3], [4.24, 4.22, 8.01], [9.62, 4.91, 1.8], [4.73, 2.94, 2.46], [3.96, 9.78, 7.28], [3.68, 5.12, 5.3], [7.3, 6.48, 1.04], [7.23, 3.69, 1.38], [7.64, 9.26, 0.64], [5.46, 3.06, 5.47]], "O": [[9.62, 7.31, 4.54], [5.49, 5.65, 9.81], [9.36, 7.8, 2.1], [2.66, 2.34, 3.69], [1.16, 5.2, 3.44], [8.11, 3.52, 9.31], [9.37, 7.43, 10.19], [1.68, 3.53, 8.88], [6.63, 1.3, 2.72], [7.25, 7.43, 8.57], [4.84, 5.7, 1.82], [2.38, 3.87, 1.34], [3.03, 1.18, 1.33], [2.61, 7.74, 6.35], [2.98, 2.72, 6.66], [7.86, 6.28, 6.19], [2.46, 8.41, 2.61], [0.14, 2.82, 2.88], [4.71, 9.84, 3.03], [5.04, 7.87, 0.63], [5.99, 2.18, 7.99], [0.04, 5.29, 9.51]], "Si": [[5.59, 10.05, 7.1], [4.57, 5.81, 8.47], [0.61, 4.59, 8.14], [2.51, 0.9, 10.43], [9.38, 8.63, 3.55], [10.2, 0.96, 9.96], [2.01, 6.95, 7.76], [8.63, 6.0, 4.78], [3.11, 2.66, 2.12], [8.86, 2.83, 8.06], [6.5, 2.11, 6.43], [4.02, 6.8, 5.73], [2.56, 9.72, 6.4], [8.39, 7.78, 0.77], [5.47, 1.3, 9.26], [5.66, 6.37, 0.55], [4.26, 3.86, 6.35], [10.42, 4.38, 3.15], [9.54, 3.18, 5.83], [1.0, 9.54, 8.92], [0.22, 6.89, 9.97], [3.48, 8.97, 3.74], [7.78, 2.74, 0.02], [7.98, 5.16, 1.97], [6.81, 7.21, 7.05], [6.07, 2.43, 1.64], [10.27, 0.52, 6.87], [7.66, 9.88, 5.57], [3.13, 2.97, 8.37]], "Y": [[8.36, 0.18, 1.95], [0.36, 3.58, 0.49], [5.42, 4.73, 3.75], [6.17, 8.2, 2.74], [4.24, 8.83, 9.51], [4.74, 1.11, 4.07], [8.15, 9.36, 8.93], [0.86, 9.06, 1.25], [0.9, 0.91, 3.89], [2.56, 6.21, 2.03], [1.59, 4.13, 5.29]]}}, "density": {"method": "The volume that VASP's r²SCAN+rVV10 gave after the learned potential's quench.", "known_error": "It was 4% from the measured density (root mean square) in 45 oxide glasses and dense films.", "g_per_cm3": 3.58}, "thermal_conductivity": {"method": "Calculated by the harmonic theory of Allen and Feldman, in r²SCAN+rVV10 without spin, by our plane-wave PAW DFT code. That relaxed the cell's atoms again at its volume, to 0.003 eV/Å, and found its force constants by perturbation theory, at 500 eV and Γ. They were interpolated to 4×4×4 wavevectors, with the long-ranged forces of the Born charges. A mode's diffusivity sums its couplings to the others by the heat flux, and we gave that sum's delta function a Gaussian's standard deviation of 1.6 meV, which is four spacings of the lower half of the modes. The modes have Bose–Einstein statistics, and the structure is frozen at every temperature. Anharmonicity, the long free paths of sound waves, any electrons' heat and a film's interfaces are left out.", "known_error": "It usually reads low, and it failed its check on films. For about 55 bulk oxide glasses at room temperature, it gave a median 0.8 of the measured value, and 0.65 to 1.1 for eight in ten. About a quarter of those were measured as diffusivities, which we multiplied by our own heat capacities. For 19 oxide and nitride films the median was 0.8 too, but that range was 0.5 to 1.6, and it predicted the changes between one laboratory's films no better than assuming none. In–Zn and In–Ga–Zn oxides read 0.45 to 0.75, and no oxide of Hf or Zr could be checked. Other temperatures are nearly unchecked, and the cold values can be much lower still, as Si₃N₄'s was at 100 K.", "at_300_k_w_per_m_k": 0.888, "along_x_y_and_z_at_300_k_w_per_m_k": [0.974, 0.852, 0.836], "by_temperature_w_per_m_k": {"100 K": 0.391, "150 K": 0.574, "200 K": 0.71, "250 K": 0.811, "300 K": 0.888, "400 K": 0.991, "500 K": 1.05, "600 K": 1.09}}, "dielectric_response": {"method": "Perturbation theory in r²SCAN+rVV10 by our DFT code, on a shifted 2×2×2 mesh, with the ions' part from the harmonic modes at Γ. One soft mode can dominate that part in a cell.", "known_error": "These weren't themselves checked against measurements. In 356 oxide cells both constants were a median 2% above those of a method in VASP, whose static constant erred by about 25% against measured oxides. That one was 1.6 to 1.8 times too high for five of nine films with much La or Zr, and only 0.4 to 0.6 of the four highest measured constants, those of Nb₂O₅, SrTa₂O₆, LaLuO₃ and a bismuth borate.", "electronic_dielectric_constant": 3.82, "static_dielectric_constant": 10.5, "mean_born_charges_e": {"N": -2.47, "O": -2.08, "Si": 3.17, "Y": 3.65}}, "run_times": ["r²SCAN+rVV10 relaxation, perturbation theory with a field and Allen–Feldman sums in our DFT code (97 atoms): 493 s on 16 vCPUs (AMD EPYC)."]}